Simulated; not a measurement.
{"formula": "NH4BPO4F", "space_group": "P2_13", "property": "effective masses", "method": {"name": "r²SCAN without spin–orbit coupling or phonons, as the bare bands' conductivity masses, averaged over each edge's carriers at 300 K", "program": "The DFT code and BoltzTraP2 26.3.1", "known_error": "We have no test on bands as narrow as its holes', whose masses depend strongly on the functional, and whose real carriers often hop as small polarons, while in our tests the electrons' masses of 12 semiconductors were 8% off HSE06's."}, "notes": ["The distance to the next band is the least at one k-point, among the states within 0.1 eV of the edge.", "The remaining notes are on the crystal's structure and ground state.", "The gap in r²SCAN is typically 20 to 30% too narrow, by our tests."], "structure": {"cell": {"a": 7.619}, "sites": [["N", "4a", 0.1187, 0.1187, 0.1187], ["H", "4a", 0.1959, 0.1959, 0.1959], ["H", "12b", -0.0104, 0.151, 0.1424], ["B", "4a", 0.3828, 0.3828, 0.3828], ["P", "4a", 0.8524, 0.8524, 0.8524], ["O", "4a", 0.7391, 0.7391, 0.7391], ["O", "12b", 0.0475, 0.7949, 0.8643], ["F", "4a", 0.4888, 0.4888, 0.4888]], "relaxed_in": "r²SCAN", "starting_structure": "a measured one from the Crystallography Open Database"}, "values": {"electron_mass_mₑ": 0.57, "electron_density_of_states_mass_mₑ": 0.57, "effective_density_of_conduction_states_at_300_K_per_cm3": 1.1e+19, "conduction_bottom_at": "Γ", "distance_to_the_next_conduction_band_eV": 2.1, "hole_mass_mₑ": 24, "hole_density_of_states_mass_mₑ": 29, "effective_density_of_valence_states_at_300_K_per_cm3": 3.8e+21, "valence_top_at": "X", "distance_to_the_next_valence_band_eV": 0.0}, "ground_state": {"method": "r²SCAN", "program": "dft", "energy_above_hull_meV_per_atom": 0, "magnetic_order": "none"}, "notes_on_the_results": {"notes": ["Two bands meet at the valence top."]}, "run_times": {"this_property": ["r²SCAN single point with band energies, 5 runs (48 atoms, 3×3×3 k-mesh): from 12 s (bands at 15 k-points) to 66 s (bands at 320 k-points) on 16 vCPUs (AMD EPYC), summing to 3.1 min.", "r²SCAN single point with band energies (48 atoms, 3×3×3 k-mesh, bands at 1 k-point): 17 s on 4 vCPUs (AMD EPYC).", "BoltzTraP2, band interpolation and Boltzmann transport (48 atoms, 9 bands, 101 irreducible k-points): 6 s on 4 vCPUs (AMD EPYC).", "Together these used 51 vCPU-minutes."]}}